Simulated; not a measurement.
{"formula": "Fe2OBr3", "space_group": "C2/m", "property": "refractive index and optical absorption", "method": {"name": "r²SCAN+U+rVV10 by independent particles, moved to HSE06's gap, without excitons, local fields, phonons or spin–orbit coupling", "program": "dft", "known_error": "We have no test on magnets, and in our tests on 54 other crystals with direct gaps over 1.2 eV, it missed the refractive index measured below the gap by 3% on average."}, "notes": ["In a magnet one shift for all transitions is crude, and those within an ion's own shell, which colour many such crystals, are missing. Its magnetic order, with its orbitals, has less symmetry than the given structure, and so adds to any difference between polarisations. Domains, or warmth, would average that part out. Local fields would lower the index and the absorption most for light polarised perpendicular to its chains.", "The onsets share the error of HSE06's gap. In our tests on 44 magnetic insulators of 3d metals, HSE06 missed the measured gap, mostly an edge of absorption, by 0.7 eV on average, and was usually too wide.", "The remaining notes are on the crystal's structure and ground state.", "In our tests on five chlorides and bromides, the gap in r²SCAN with a U was up to 1.5 eV too narrow.", "r²SCAN+U+rVV10 can choose the wrong magnetic order, or give one to a crystal that really has none."], "caution": "Some of these results are doubtful; see the notes after them.", "structure": {"cell": {"a": 16.611, "b": 3.444, "c": 9.738, "beta": 109.63}, "sites": [["Fe", "4i", 0.0785, 0, 0.2495], ["Fe", "4i", 0.4125, 0, 0.0372], ["O", "4i", 0.4563, 0, 0.8636], ["Br", "4i", 0.077, 0, 0.7473], ["Br", "4i", 0.2011, 0, 0.1361], ["Br", "4i", 0.3587, 0, 0.5485]], "relaxed_in": "r²SCAN+U+rVV10 (U = 2.5 eV on Fe)", "starting_structure": "a calculated one from the Alexandria database"}, "values": {"refractive_index_at_long_wavelengths": 2.23, "electronic_permittivity": 4.98, "refractive_index_at_589_nm": 2.48, "refractive_index_at_589_nm_by_polarisation": {"at 34° from c": 2.25, "at 10° from a": 2.55, "at 21° from b": 2.64}, "birefringence_at_long_wavelengths": 0.115, "birefringence_at_589_nm": 0.393, "abbe_number": null, "onset_of_direct_absorption_at_1_per_μm_eV": 1.73, "onset_above_band_gap_eV": 0.01, "onset_of_direct_absorption_at_10_per_μm_eV": 2.39, "direct_absorption_at_589_nm_per_μm": 3.5, "efficiency_of_an_ideal_solar_cell_0.5_μm_thick_by_direct_absorption_percent": 26.1}, "ground_state": {"method": "r²SCAN+U+rVV10", "program": "dft", "energy_above_hull_meV_per_atom": 140, "magnetic_order": "antiferromagnetic"}, "notes_on_the_results": {"notes": ["Every transition is moved up by 0.47 eV, which makes the least direct gap 1.73 eV, as in HSE06. That is also its band gap, to within 0.02 eV.", "The transition across r²SCAN+U+rVV10's least direct gap is forbidden or nearly so: its Kane energy 2|p|²/m is under 0.01 eV. The first transition at that point whose mean Kane energy is 1 eV or more lies 2.55 eV higher.", "Some polarisation reaches 1 per μm at 1.73 eV, and at 2.16 eV all of them do, a spread of 0.43 eV. The first polarisation lies along a and the last at 48° from b, 85° apart.", "Up to 9 eV, the mean ε₂, smoothed by 0.1 eV, has peaks of 3.4 at 3.1 eV and 3.3 at 4.1 eV.", "Light of 589 nm lies above the direct gap, so the index there is the real part of a complex one, which we haven't tested and which can change fast with the wavelength. The mean index rises by 0.0144 from 656 to 486 nm, for an Abbe number of 102.8, which doesn't count, since the crystal absorbs at or near those wavelengths.", "Sunlight (AM1.5G) offers 22.0 mA/cm² above the band gap of 1.72 eV, of which a film 500 nm thick on a mirror, with no reflection at its front, absorbs 20.0. With only the radiative loss of a perfect absorber with that gap, a film's efficiency would be 26.1%.", "The remaining notes are on the crystal's structure and ground state.", "In rougher runs, whose k-points may differ, another magnetic order lies only 0.9 meV per Fe below the one that is given, and has a gap in r²SCAN+U+rVV10 that is about 0.4 eV narrower.", "In its magnetic order, a distortion strains the crystal by up to 0.9% and shifts atoms by up to 0.06 Å, which is averaged out in the structure that is given."]}, "run_times": {"this_property": ["HSE06 single point with band energies (24 atoms, 18 k-points, bands at 7 k-points, spin-polarised): 75 s on 32 vCPUs (Intel Xeon).", "r²SCAN+U+rVV10 single point with independent-particle optics (24 atoms, 96 k-points, 257 bands, k·p interpolation between the k-points, spin-polarised): 5.0 min on 16 vCPUs (Intel Xeon).", "r²SCAN+U+rVV10 single point with independent-particle optics (24 atoms, 96 k-points, 1 k-point for the optics, 75 empty bands, spin-polarised): 3.1 min on 16 vCPUs (Intel Xeon).", "Together these used 2.8 vCPU-hours."]}}